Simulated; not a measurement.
{"material": "amorphous Ge₃₇Sb₁₄Te₃₉Se₁₀", "nominal_atomic_percent": {"Ge": 37.0, "Sb": 14.0, "Se": 10.0, "Te": 39.0}, "how_its_cells_were_made": "A learned potential (a NEP) cooled 6 melts of about 100 atoms (starting temperature 1200 K) at 0.7 K/ps, under 0.3 GPa, and another, PET-MAD, annealed them. VASP, in r²SCAN+rVV10 without spin, then relaxed each glass's atoms and volume at 0 K. The melts were cooled under a load, which was chosen to bring six trial glasses near their measured densities. So fast a quench leaves more disorder than a real glass has, and the composition may really crystallise or unmix.", "cell": "Number 5 of 6. One cell's values scatter about the glass's.", "atoms_in_the_cell": {"Ge": 37, "Sb": 14, "Se": 10, "Te": 39}, "structure": {"method": "A learned potential's quench, last relaxed in r²SCAN+rVV10 by our DFT code.", "cubic_cell_side_angstrom": 14.395, "positions_angstrom": {"Ge": [[3.09, 12.52, 10.66], [1.92, 14.0, 3.95], [5.41, 0.7, 6.24], [2.76, 6.41, 0.01], [14.25, 12.41, 13.6], [8.89, 8.24, 4.56], [7.51, 0.55, 12.89], [8.69, 11.75, 6.69], [2.27, 6.86, 8.72], [8.11, 8.1, 0.07], [13.31, 4.38, 1.96], [9.01, 1.26, 4.67], [3.43, 5.13, 7.45], [13.78, 13.5, 1.48], [2.62, 3.69, 11.0], [11.42, 13.69, 10.37], [4.52, 9.42, 6.67], [13.97, 9.16, 1.59], [12.77, 2.28, 3.43], [5.9, 3.97, 4.87], [8.29, 4.2, 12.34], [4.76, 14.28, 9.91], [4.38, 1.74, 8.29], [8.9, 13.63, 11.19], [2.15, 7.2, 5.03], [12.1, 2.55, 12.19], [4.25, 5.21, 3.01], [0.57, 5.15, 0.23], [9.1, 4.84, 2.77], [5.05, 11.28, 4.54], [8.42, 5.99, 7.52], [9.96, 4.16, 8.7], [6.35, 5.62, 13.17], [2.1, 10.68, 9.27], [1.76, 3.45, 6.31], [4.0, 4.85, 12.96], [4.15, 13.41, 13.85]], "Sb": [[12.92, 11.53, 11.42], [11.08, 9.71, 12.68], [1.58, 10.79, 6.65], [10.33, 5.89, 12.77], [0.01, 9.37, 10.27], [11.04, 8.05, 9.08], [0.36, 7.68, 7.01], [11.85, 2.49, 7.54], [7.63, 10.09, 9.97], [5.0, 0.78, 1.89], [4.22, 7.72, 1.86], [1.52, 8.34, 12.56], [12.38, 13.21, 5.25], [9.05, 11.72, 2.73]], "Se": [[10.51, 7.09, 6.71], [10.03, 10.59, 8.97], [1.85, 5.19, 3.83], [8.15, 2.53, 14.06], [6.23, 8.0, 12.78], [1.29, 5.86, 10.64], [7.13, 5.98, 1.06], [4.43, 6.87, 5.93], [2.48, 8.93, 3.43], [7.75, 5.87, 4.74]], "Te": [[13.53, 7.29, 13.67], [11.77, 10.65, 0.84], [0.38, 3.15, 12.9], [10.53, 7.3, 2.41], [3.58, 3.6, 0.87], [1.55, 10.51, 0.11], [7.57, 2.3, 6.7], [10.74, 3.48, 4.74], [1.6, 14.01, 12.27], [1.22, 0.92, 1.63], [3.87, 12.42, 2.4], [3.73, 1.83, 4.4], [7.16, 2.64, 2.88], [5.01, 1.22, 12.17], [7.17, 9.36, 6.96], [14.32, 11.69, 3.33], [11.48, 0.26, 2.23], [8.66, 11.21, 12.61], [12.92, 6.52, 3.48], [4.66, 11.24, 12.27], [3.77, 12.71, 6.53], [11.16, 3.94, 0.53], [11.49, 14.35, 13.05], [10.57, 10.63, 4.94], [7.04, 13.17, 9.22], [3.99, 8.79, 9.49], [14.21, 1.17, 5.36], [10.41, 14.38, 7.18], [5.15, 4.2, 9.18], [13.71, 12.17, 7.61], [13.11, 1.34, 9.91], [6.96, 13.37, 0.53], [13.92, 4.91, 7.05], [8.6, 7.28, 10.3], [7.25, 9.54, 2.41], [8.49, 2.64, 10.28], [1.83, 1.83, 8.58], [11.82, 5.16, 10.44], [7.18, 13.02, 4.58]]}}, "density": {"method": "The volume that VASP's r²SCAN+rVV10 gave after the learned potential's quench.", "known_error": "It was about 4% under the measured density in 32 chalcogenide glasses and films.", "g_per_cm3": 5.65}, "thermal_conductivity": {"method": "Calculated by the harmonic theory of Allen and Feldman, in r²SCAN+rVV10 without spin, by our plane-wave PAW DFT code. That relaxed the cell's atoms again at its volume, to 0.003 eV/Å, and found its force constants by perturbation theory, at 300 eV and Γ. They were interpolated to 4×4×4 wavevectors. The long-ranged forces of the Born charges are left out in this cell, where the filled and empty levels at that k-point, which may be a defect's, lie within 0.5 eV, and the levels there are smeared by 0.05 eV. A mode's diffusivity sums its couplings to the others by the heat flux, and we gave that sum's delta function a Gaussian's standard deviation of 0.32 meV, which is four spacings of the lower half of the modes. The modes have Bose–Einstein statistics, and the structure is frozen at every temperature. Anharmonicity, the long free paths of sound waves, any electrons' heat and a film's interfaces are left out.", "known_error": "It usually reads low, and it failed its check on changes. For about 35 chalcogenide glasses and films at room temperature, it gave a median of about 0.75 of the measured value, and 0.6 to 1.15 for eight in ten. Most bulk selenides read about 0.7, as did Ge₂Sb₂Te₅, the best-measured film, while one laboratory's films and two Te-rich glasses mostly read high. It followed the changes among bulk Ge–Ga–Se glasses, but among like tellurides it did worse than assuming none. Other temperatures are unchecked, and many such glasses soften or crystallise below 600 K.", "at_300_k_w_per_m_k": 0.195, "along_x_y_and_z_at_300_k_w_per_m_k": [0.177, 0.215, 0.193], "by_temperature_w_per_m_k": {"100 K": 0.18, "150 K": 0.189, "200 K": 0.192, "250 K": 0.194, "300 K": 0.195, "400 K": 0.196, "500 K": 0.197, "600 K": 0.197}}, "run_times": ["r²SCAN+rVV10 relaxation, perturbation theory and Allen–Feldman sums in our DFT code (100 atoms): 1,071 s on 16 vCPUs (AMD EPYC)."]}